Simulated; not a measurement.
{"formula": "CoPd3Ge4", "space_group": "Pm", "property": "relaxed structure and formation energy", "method": {"name": "r²SCAN", "program": "dft", "known_error": "On magnetic metals in our tests, it missed measured formation enthalpies by 0.08 eV per atom and volumes by 2% on average. Its competing phases and elements may have used any of our builds. Put on one zero, their energies agreed within 0.13 meV per atom in nine of ten, but about one magnetic run in fifty ended in another state."}, "notes": ["The hull is built from a list of measured and predicted phases of these elements, in the same method. Most of those were relaxed by a learned potential and then loosely by DFT, which in a few left the potential's cell as it was.", "In our tests the cohesive energies of 22 transition metals missed by 0.4 eV per atom on average, and a compound carries its elements' errors in proportion.", "The states at the Fermi level are averaged over about 0.1 eV.", "A label such as Pd1 counts that element's sites, in the structure's order.", "Our list of phases has no other structure of this formula, so none was compared.", "r²SCAN puts the magnetic metals Cr, Fe and Co too low in energy beside many of their compounds, so one that has been made can seem unstable, most of all where that element is among its competing phases. In our tests, the formation energies of CoSb, Co₂P, Zr₂Co, HfCo₂, FeGe, FeSi and Cr₃Si lay about 0.1 to 0.2 eV per atom above measured ones, but those of Pt's alloys with Cr or Fe (CrPt₃, FePt, FePt₃ and Fe₃Pt) lay about as far below.", "r²SCAN can give a metal moments that are too large, or that the real one lacks, and can choose the wrong order."], "values": {"formation_energy_eV_per_atom": -0.322, "energy_above_hull_meV_per_atom": 18, "cohesive_energy_eV_per_atom": 4.39, "band_gap_eV": 0.0, "states_at_fermi_level_per_eV_per_atom": 0.28, "unenhanced_sommerfeld_coefficient_mJ_per_K2_per_mol_of_atoms": 0.65, "density_g_per_cm3": 9.04, "volume_Å3_per_atom": 15.35, "magnetic_order": "antiferromagnetic", "kind_of_order_is_decided_in_this_method": true, "net_moment_μB_per_formula_unit": 0.0, "dimensions_of_bonding": 3, "is_polar": true, "nearest_neighbours_Å": {"Co–Ge": 2.4, "Pd–Ge": 2.41}, "neighbours": {"Pd1 and Pd3": "6 Ge at 2.41 to 2.67 Å, 2 Pd at 2.89 to 2.98 Å and 2 Co at 2.88 to 2.98 Å", "Pd2": "6 Ge at 2.54 to 2.74 Å and 4 Pd (1 at 2.89, 1 at 2.93 and 2 at 2.98 Å)", "Co": "6 Ge (3 at 2.40, 2 at 2.48 and 1 at 2.49 Å) and 4 Pd (1 at 2.88, 1 at 2.91 and 2 at 2.98 Å)", "Ge1": "4 Pd (1 at 2.41, 2 at 2.51 and 1 at 2.74 Å) and 2 Co at 2.48 Å", "Ge2": "2 Co at 2.40 Å, 4 Pd (1 at 2.56, 2 at 2.60 and 1 at 2.67 Å) and 2 Ge at 2.82 Å", "Ge3": "5 Pd (1 at 2.46, 2 at 2.53 and 2 at 2.65 Å), 1 Co at 2.49 Å and 2 Ge at 2.82 Å", "Ge4": "1 Co at 2.40 Å and 5 Pd (2 at 2.54, 1 at 2.55 and 2 at 2.56 Å)"}, "shortest_distances_of_other_pairs_Å": {"Co–Co": 3.51}, "lowest_mixture_of_other_formulas": [{"formula": "PdGe", "space_group": "Pnma", "share_of_atoms": 0.75, "formation_energy_eV_per_atom": -0.418, "structure_is_from": "the Materials Project"}, {"formula": "CoGe", "space_group": "Pnma", "share_of_atoms": 0.25, "formation_energy_eV_per_atom": -0.104, "structure_is_by_analogy": true}], "energy_above_that_mixture_meV_per_atom": 18}, "structure": {"cell": {"a": 5.633, "b": 3.511, "c": 6.212, "beta": 90.09}, "sites": [["Pd", "1a", 0, 0, 0], ["Pd", "1a", 0.5039, 0, 0.1171], ["Pd", "1b", 0.5097, 0.5, 0.5056], ["Co", "1b", 0.0068, 0.5, 0.6125], ["Ge", "1a", 0.2956, 0, 0.7189], ["Ge", "1a", 0.8313, 0, 0.4022], ["Ge", "1b", 0.181, 0.5, 0.2446], ["Ge", "1b", 0.698, 0.5, 0.8786]], "relaxed_in": "r²SCAN", "before_relaxation": {"source": "a guess, made by putting other elements into a known structure and scaling its cell", "space_group": "Pm", "cell": {"a": 5.557, "b": 3.54, "c": 6.14, "beta": 90.01}, "sites": [["Pd", "1a", 0, 0, 0], ["Pd", "1a", 0.4938, 0, 0.1086], ["Pd", "1b", 0.5053, 0.5, 0.4939], ["Co", "1b", 0.0036, 0.5, 0.6134], ["Ge", "1a", 0.3176, 0, 0.7246], ["Ge", "1a", 0.8061, 0, 0.3761], ["Ge", "1b", 0.1926, 0.5, 0.2185], ["Ge", "1b", 0.6911, 0.5, 0.8986]]}}, "notes_on_the_results": {"notes": ["DFT reaches this structure both by itself and after a learned potential has taken the relaxation's first steps. No distortion of lower symmetry was looked for, except any that an order of spins or orbitals brings, so the crystal may be unstable against one.", "The formation energy is relative to ferromagnetic fcc Co (lower in r²SCAN than its usual form), fcc Pd (ferromagnetic in r²SCAN, unlike the real metal; the moments lower that metal by about 10 meV per Pd atom) and diamond Ge.", "Its electrons could fill whole bands, but these overlap the next by at least 1.44 eV."]}, "run_times": {"relaxation_and_ground_state": ["The learned potential PET-OMat, first guess at the structure, which DFT may not use (8 atoms): 8 s on 4 vCPUs (AMD EPYC).", "r²SCAN single point, 16 runs (8 atoms): from 14 s (240 k-points, light settings) to 37 s (288 k-points, spin-polarised, light settings) on 4 vCPUs (AMD EPYC), summing to 6.3 min.", "r²SCAN single point, 23 runs: from 14 s (8 atoms, 320 k-points, spin-polarised, light settings) to 68 s (16 atoms, 360 k-points, spin-polarised) on 16 vCPUs (AMD EPYC), summing to 12 min.", "r²SCAN relaxation, 11 runs: from 15 s (8 atoms, 320 k-points, 6 steps) to 93 s (16 atoms, 360 k-points, spin-polarised, 5 steps) on 16 vCPUs, summing to 8.0 min.", "r²SCAN single point with band energies (16 atoms, 360 k-points, bands at 272 k-points, spin-polarised): 2.3 min on 16 vCPUs (AMD EPYC).", "Together these used 6.3 vCPU-hours."]}}